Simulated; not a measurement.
{"fragment": "Al(CH3)3I", "formula": "AlC3H9I", "face": "Mo(111)", "about": "Part of a network of reactions for the thermal atomic layer deposition of Mo on itself. The slab was cut from the crystal at rev-vdW-DF2's lattice (a = 3.149 Å), and is 9.7 Å thick, with its lowest 50% of atoms held. In rev-vdW-DF2 its surface energy is 8% above that of the lowest face that was tried, (110). In rev-vdW-DF2's tests of this slab with Cl, CO and an adatom, a finer k-mesh than the energies' moved an energy of adsorption by up to 0.03 eV (1.5%), a wider cell (where the site was the same) by 0.010 eV (0.6%), and more held layers by 0.06 eV (3.7%), where the percentages are of those energies' mean size.", "method": "Plane-wave PAW DFT. rev-vdW-DF2 made the structures and vibrations, from starts that learned potentials proposed, and r²SCAN+rVV10, optB88-vdW and RPBE are single points on those structures. optB88-vdW is close kin to rev-vdW-DF2, so their agreement shows little, and RPBE has no dispersion, so it binds large fragments too weakly. A star marks what is adsorbed. Each fragment is alone in its cell on a clean face, where a film that grows is crowded and rough. Energies are electronic, with no zero-point energy unless they say so. The slab is Mo84, with its lowest 42 atoms held, in a cell of 1.20 nm² by 30 Å, with a dipole correction. Its k-mesh is 2×2 shifted for structures and 3×3 shifted for energies, which are extrapolated from a Gaussian smearing of 0.2 eV. Each energy had a search for lower electronic states. rev-vdW-DF2's also tested for a magnet, and the other methods have spin only where it found one. Free molecules and solids were relaxed in rev-vdW-DF2 too, in cells and meshes of their own, and each method has one cutoff for them and the slab. Atoms count as bonded within 1.22 times the sum of their covalent radii plus 0.1 Å, and hollows of different stacking aren't told apart. Wavenumbers are with the slab held still, so by the reduced mass the stretch of a bond to one of its atoms is too low, by up to about half where that atom is much the lighter.", "search": "The learned potential PET-MAD relaxed 112 starts, which were made by docking it at random sites. It then tried 96 changes to the lowest. Another learned potential relaxed 144 more starts. DFT relaxed 5 of the proposed structures.", "known_errors": ["Against 9 binding energies of H, O and small molecules on Ru, Rh and Ir, derived from measurements, the mean absolute error was 0.33 eV (29% of the mean size) in rev-vdW-DF2, 0.49 (43%) in r²SCAN+rVV10, 0.33 (29%) in optB88-vdW and 0.29 (25%) in RPBE. In rev-vdW-DF2, all of them were too strong. RPBE's error is mostly that of NH₃ and two alkanes, which it binds too weakly or not at all. In rev-vdW-DF2, 7 differences between them of over 0.2 eV (0.61 on average) were 25% off, and 100% had the right sign. So rev-vdW-DF2 missed our pass mark (0.2 eV and 25%, with differences under 50% off and 85% right in sign). Trends between faces are barely tested. No measured case had a halogen, a precursor or a large ligand, or was on Mo or a compound.", "In all 26 whole reactions that were checked against tabulated enthalpies (of metal halides, carbonyls and RuO₄), all four methods put the way from the gaseous precursor to the film too far uphill, by a mean 1.6 to 1.9 eV a molecule (47% to 57% of the mean size). Their spread doesn't show this error, and how it's shared among the steps is unknown.", "A random 75 early fragments were searched again, about three times as hard and from another seed. In rev-vdW-DF2 that found a state over 0.1 eV lower (3% of a mean formation energy) in 6 of them, by at most 0.8 eV. The larger ones among them had had about 50 to 65 starts on PET-MAD, where later ones have 112."], "first_starts_that_became_something_else_on_PET-MAD": {"Al(CH3)3* + I*": 47, "Al(CH3)2* + CH3* + I*": 18, "Al(CH3)2I* + CH3*": 5, "Al(CH3)* + 2 CH3* + I*": 5, "others": 2}, "formation_energy_eV": {"reaction": "Al(solid) + 3 CH4(g) + HI(g) → Al(CH3)3I* + 2 H2(g)", "rev-vdW-DF2": -1.6, "r²SCAN+rVV10": -1.94, "optB88-vdW": -1.84, "RPBE": 0.03, "range": "1.97 eV, 146% of their mean size (0.34 eV without RPBE)", "signs": "too near zero to tell"}, "in_rev-vdW-DF2": {"bonded": "C to 1 Mo (×2); H to 1 Mo; I to 3 Mo", "bonds_to_the_slab_Å": {"C6–Mo(s)": [2.65], "C10–Mo(s)": [2.39], "H13–Mo(s)": [2.15], "I14–Mo(s)": [2.88, 2.92, 3.37]}, "own_bonds_Å": {"Al1–C2": 1.96, "Al1–C6": 2.0, "Al1–C10": 2.03, "Al1–I14": 2.88}, "bader_charge_e": -0.61, "bader_charges_e": {"Al1": 2.23, "C2": -0.71, "C6": -0.77, "C10": -0.81, "I14": -0.57}, "work_function_eV": {"clean": 4.27, "with_it": 3.9}, "d_band_centre_of_the_bonded_atoms_when_clean_eV": -0.12, "largest_move_of_a_slab_atom_Å": 0.14, "wavenumbers_cm-1": "27 51 61 76 84 97 112 123 135 139 168 199 236 262 368 485 544 566 584 622 641 686 721 824 1038 1143 1184 1341 1366 1384 1402 1406 1453 2639 2644 2790 2847 2924 2927 2991 3003 3009", "poses_and_their_eV_above_it_on_the_structures_mesh": [["C to 1 Mo (×2); H to 1 Mo; I to 3 Mo", 0.0], ["C to 1 Mo (×2); H to 1 Mo; I to 2 Mo", 0.0], ["C to 1 Mo; I to 3 Mo", 0.12]], "structure_Å": "Al1 0.00 0.00 3.13; C2 -0.30 0.32 5.04; H3 0.30 -0.38 5.65; H4 -1.35 0.20 5.33; H5 0.01 1.34 5.34; C6 1.82 0.33 2.37; H7 2.21 -0.67 2.09; H8 2.52 0.85 3.04; H9 1.60 0.98 1.47; C10 -0.93 -1.68 2.46; H11 -0.97 -2.27 3.40; H12 -2.00 -1.62 2.16; H13 -0.38 -2.40 1.79; I14 -1.79 2.02 2.11; Mo(s) 3.15 0.32 0.07; Mo(s) -1.03 -1.22 0.12; Mo(s) -1.86 1.25 -0.67; Mo(s) -0.17 3.29 0.03; Mo(s) -4.44 1.78 0.04"}, "run_times": ["a search for a fragment's poses with the learned potential PET-MAD (98 atoms): 850 s on 16 vCPUs (AMD EPYC).", "relaxations with a learned potential, and not DFT (98 atoms): 32 s on one shared H100.", "rev-vdW-DF2 relaxation of a slab, 6 runs (84 to 98 atoms): 71 to 1,133 s each on 16 vCPUs (AMD EPYC, Intel Xeon).", "rev-vdW-DF2 single point on a slab, with a search for lower electronic states, 3 runs (84 to 98 atoms): 34 to 825 s each on 16 vCPUs (AMD EPYC).", "r²SCAN+rVV10 single point on a slab, with a search for lower electronic states, 2 runs (84 to 98 atoms): 257 to 339 s each on 16 vCPUs (AMD EPYC).", "optB88-vdW single point on a slab, with a search for lower electronic states, 2 runs (84 to 98 atoms): 91 to 317 s each on 16 vCPUs (AMD EPYC, Intel Xeon).", "RPBE single point on a slab, with a search for lower electronic states, 2 runs (84 to 98 atoms): 67 to 147 s each on 16 vCPUs (AMD EPYC, Intel Xeon).", "rev-vdW-DF2 force constants of an adsorbate by finite differences in the DFT code, 3 runs (98 atoms): 734 to 1,609 s each on 16 vCPUs (AMD EPYC, Intel Xeon)."]}